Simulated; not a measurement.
{"formula": "Sr4AsPCl2", "space_group": "P2/m", "property": "Bader charges", "method": {"name": "r²SCAN+rVV10, with Bader's analysis of the density", "program": "our DFT code", "known_error": "In our tests on over 100 crystals, our DFT code's and VASP's mean charges of an element differed by 0.01 e in the median, and by about 0.3 e at most, in perchlorates, where our DFT code's match a calculation with all the electrons."}, "notes": ["A Bader charge is not an oxidation state: in a salt it's usually smaller, and in an alloy it also counts how the atoms share the space.", "Our own script averages the atoms' charges, and gives any maximum of the density on a bond between two like atoms of a non-metal or metalloid to those atoms.", "The remaining notes are on the crystal's structure and ground state.", "The gap in r²SCAN+rVV10 is typically 20 to 30% too narrow, by our tests."], "structure": {"cell": {"a": 7.465, "b": 4.451, "c": 7.711, "beta": 110.14}, "sites": [["Sr", "2m", 0.223, 0, 0.7377], ["Sr", "2n", 0.2242, 0.5, 0.2448], ["As", "1a", 0, 0, 0], ["P", "1f", 0, 0.5, 0.5], ["Cl", "1e", 0.5, 0.5, 0], ["Cl", "1g", 0.5, 0, 0.5]], "relaxed_in": "r²SCAN+rVV10", "starting_structure": "a calculated one from the Alexandria database"}, "values": {"mean_charges_e": {"Sr": 1.46, "As": -2.0, "P": -2.04, "Cl": -0.91}, "mean_basin_volumes_Å3": {"Sr": 20.5, "As": 44.2, "P": 42.2, "Cl": 36.0}}, "ground_state": {"method": "r²SCAN+rVV10", "program": "our DFT code", "energy_above_hull_meV_per_atom": 19, "magnetic_order": "none"}, "run_times": {"this_property": ["Our DFT code, r²SCAN+rVV10 single point with Bader charges (8 atoms, 168 k-points): 36 s on 4 vCPUs (AMD EPYC)."]}}